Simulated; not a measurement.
{"formula": "Sc3Rh2Ag", "space_group": "P4/mmm", "property": "relaxed structure and formation energy", "method": {"name": "r²SCAN", "program": "dft", "known_error": "On alloys and other crystals with few anions or none in our tests, it missed measured formation enthalpies by 0.05 eV per atom and volumes by 1.5% on average. Its competing phases and elements may have used any of our builds. Put on one zero, their energies agreed within 0.13 meV per atom in nine of ten, but about one magnetic run in fifty ended in another state."}, "notes": ["A learned potential took the relaxation's first steps, and DFT finished it. No distortion of lower symmetry was looked for, except any that an order of spins or orbitals brings, so the crystal may be unstable against one.", "The hull is built from a list of measured and predicted phases of these elements, in the same method. Most of those were relaxed by a learned potential and then loosely by DFT, which in a few left the potential's cell as it was.", "In our tests the cohesive energies of 22 transition metals missed by 0.4 eV per atom on average, and a compound carries its elements' errors in proportion.", "The states at the Fermi level are averaged over about 0.1 eV.", "A label such as Sc1 counts that element's sites, in the structure's order.", "The formation energy is relative to hcp Sc (ferromagnetic in r²SCAN, unlike the real metal; the moments lower that metal by about 40 meV per Sc atom), fcc Rh and fcc Ag.", "Our list of phases has no other structure of this formula, so none was compared."], "structure": {"cell": {"a": 3.202, "c": 10.349}, "sites": [["Sc", "1a", 0, 0, 0], ["Sc", "2g", 0, 0, 0.3135], ["Rh", "2h", 0.5, 0.5, 0.1597], ["Ag", "1d", 0.5, 0.5, 0.5]], "relaxed_in": "r²SCAN", "before_relaxation": {"source": "a guess, made by putting other elements into another crystal's structure, and relaxing or resizing it with learned potentials", "space_group": "P4/mmm", "cell": {"a": 3.224, "c": 10.207}, "sites": [["Sc", "1a", 0, 0, 0], ["Sc", "2g", 0, 0, 0.3131], ["Rh", "2h", 0.5, 0.5, 0.1609], ["Ag", "1d", 0.5, 0.5, 0.5]]}}, "values": {"formation_energy_eV_per_atom": -0.801, "energy_above_hull_meV_per_atom": 4, "cohesive_energy_eV_per_atom": 5.11, "band_gap_eV": 0.0, "states_at_fermi_level_per_eV_per_atom": 0.48, "unenhanced_sommerfeld_coefficient_mJ_per_K2_per_mol_of_atoms": 1.12, "density_g_per_cm3": 7.02, "volume_Å3_per_atom": 17.69, "magnetic_order": "none", "dimensions_of_bonding": 3, "is_polar": false, "nearest_neighbours_Å": {"Sc–Rh": 2.77, "Sc–Ag": 2.98}, "neighbours": {"Sc1": "8 Rh at 2.80 Å and 6 Sc (4 at 3.20 and 2 at 3.24 Å)", "Sc2": "4 Rh at 2.77 Å, 4 Ag at 2.98 Å and 5 Sc (4 at 3.20 and 1 at 3.24 Å)", "Rh": "8 Sc (4 at 2.77 and 4 at 2.80 Å) and 4 Rh at 3.20 Å", "Ag": "8 Sc at 2.98 Å and 4 Ag at 3.20 Å"}, "shortest_distances_of_other_pairs_Å": {"Rh–Ag": 3.52}, "lowest_mixture_of_other_formulas": [{"formula": "Sc5Rh4Ag", "space_group": "P4/mmm", "share_of_atoms": 0.833, "formation_energy_eV_per_atom": -0.912, "structure_is_from": "OQMD"}, {"formula": "ScAg", "space_group": "Pm-3m", "share_of_atoms": 0.167, "formation_energy_eV_per_atom": -0.266, "structure_is_from": "the Materials Project"}], "energy_above_that_mixture_meV_per_atom": 4}, "notes_on_the_results": {"notes": ["The relaxed crystal is itself among the listed phases, one built by analogy with a form of Sc₃Rh₂Pt.", "No lower state came from starting with parallel or opposed spins. The first, coarse run had moments, which died in the relaxation."]}, "run_times": {"relaxation_and_ground_state": ["The learned potential PET-MAD, first guess at the structure, which DFT may not use (6 atoms): 13 s on 4 vCPUs (AMD EPYC).", "r²SCAN single point, 11 runs: from 7 s (6 atoms, 288 k-points, light settings) to 23 s (12 atoms, 144 k-points, spin-polarised, light settings) on 4 vCPUs (AMD EPYC), summing to 2.5 min.", "r²SCAN relaxation, 3 runs (6 atoms): from 6 s (864 k-points, 4 steps) to 9 s (384 k-points, spin-polarised, 5 steps) on 16 vCPUs (AMD EPYC), summing to 23 s.", "r²SCAN single point with band energies (6 atoms, 432 k-points, bands at 207 k-points): 17 s on 4 vCPUs (AMD EPYC).", "Together these used 18 vCPU-minutes."]}}